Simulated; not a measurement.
{"formula": "Nb5ZnSb2", "space_group": "I4/mcm", "property": "optical response and colour of a metal", "method": {"name": "r²SCAN", "program": "dft", "known_error": "In our tests on 21 metals, its reflectance near 633 nm missed the measured one by 4 percentage points in the median, but by 19 to 28 in copper, TiN and AuAl₂, and in an earlier test by 38 in VN."}, "notes": ["The spectrum is that of independent particles, without local fields or spin–orbit coupling. The free electrons' damping isn't calculated, but taken as 0.1 eV. The transitions between bands are smeared by 0.1 eV, and their lifetimes, which would smooth peaks and dips, are left out.", "A reflectance is a flat surface's at normal incidence, and the colour is that of its mirror reflection in daylight. They and ε are means over polarisations. The film is free-standing and has that mean ε, and the sunlight is AM1.5G. The sphere is far smaller than the wavelength, and a value for a range is a mean over photon energy.", "The lowest plasmon is taken as the first energy at which ε₁ rises through zero with an ε₂ under 2, or under 5 if that zero is sharp. The strongest peak of energy loss can lie far higher. Over 8 eV ε₁ often grazes zero, so the plasmon can be many eV wide, and another zero could have counted. Its energy hasn't been tested against measurement."], "structure": {"cell": {"a": 10.584, "c": 5.195}, "sites": [["Nb", "4b", 0, 0.5, 0.25], ["Nb", "16k", 0.0727, 0.2188, 0], ["Zn", "4a", 0, 0, 0.25], ["Sb", "8h", 0.1678, 0.6678, 0]], "relaxed_in": "r²SCAN", "starting_structure": "a calculated one, made by putting other elements into a structure from the Materials Project or the Crystallography Open Database and relaxing it with the learned potential PET-OMat"}, "values": {"unscreened_plasma_energy_of_free_electrons_eV": 2.62, "least_unscreened_plasma_energy_over_polarisations_eV": 2.4, "polarisation_of_plasmon_and_onset": "along c", "lowest_plasmon_eV": 19.29, "interband_onset_eV": null, "reflectance_percent": {"450 nm": 52, "550 nm": 54, "633 nm": 58, "650 nm": 59}, "permittivity_at_633_nm": {"ε1": -1.9, "ε2": 24}, "interband_ε2": {"0.5 eV": 81, "0.75 eV": 54, "1 eV": 40, "1.25 eV": 32, "1.5 eV": 31, "2 eV": 23, "3 eV": 15, "5 eV": 9.9}, "plasmonic_quality_−ε1/ε2_at_633_nm": 0.08, "colour_CIELAB": {"L*": 79, "a*": 1, "b*": 3, "C*": 3}, "sunlight_absorbed_by_an_opaque_piece_percent": 41, "daylight_through_a_10_nm_film_percent": 21, "width_of_hyperbolic_range_eV": 0.0, "absorption_of_a_small_sphere_in_water_um2_per_um3": {"400 to 700 nm": 14, "700 to 1350 nm": 4.3}, "mean_interband_ε2_from_800_to_2500_nm": 44}, "ground_state": {"method": "r²SCAN", "program": "dft", "energy_above_hull_meV_per_atom": 48, "magnetic_order": "none"}, "notes_on_the_results": {"notes": ["The free electrons' plasma energy is 2.62 eV (2.4 across c and 3.0 along c). The plasmon is given for light polarised along c, where the crystal conducts best. That polarisation's ε₁ first rises through zero at 3.60 eV, but with an ε₂ of 13 that is too damped to count as a plasmon. The lowest zero that is sharp, or has little loss, is the plasmon at 19.29 eV.", "Up to 8 eV, the mean ε₂ of the transitions between bands has a local peak of 10 at 7.2 eV. For light polarised along c, the ε₂ of the transitions between bands is already over 1 at 0.3 eV, the lowest energy that is looked at, so no onset is given. A clear window, in which it stays under 1 just above the plasmon, is looked for only where the plasmon lies under 5 eV.", "The absorption of a small sphere of it in water has no strong, clear peak between 0.5 and 5 eV, but rises to 51 μm² per μm³ by 5 eV. The sphere's plasmon needs ε₁ near −3.5 and a small ε₂.", "From 1.04 eV to 1.87 eV, ε₁ is negative for one polarisation and positive for another, and that is the widest of several such stretches. But to count as hyperbolic it has to be larger in size than ε₂ in both, and no such range is 0.05 eV wide. Within that stretch it comes nearest at 1.14 eV, where ε is 5.2 + 29i across c and −6.8 + 41i along c."]}, "run_times": {"this_property": ["r²SCAN single point with independent-particle optics (16 atoms, 192 k-points, 243 bands, k·p interpolation between the k-points): 2.2 min on 4 vCPUs (AMD EPYC)."]}}